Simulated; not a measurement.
{"formula": "Na3Bi", "space_group": "P-3c1", "property": "spin–orbit splittings at the band edges", "method": {"name": "r²SCAN with spin–orbit coupling", "program": "dft", "known_error": "In our tests on 11 semiconductors with no atom heavier than tellurium, r²SCAN's split-off energies were typically 5% under the measured ones (in Carrier and Wei, arXiv:cond-mat/0403409), while its gaps are usually too narrow, and its spin splittings have had only one test against measurement (Sakano et al., arXiv:1205.3005)."}, "notes": ["The bands, and so the gap, were made self-consistent with spin–orbit coupling, with no atom moved.", "The remaining notes are on the crystal's structure and ground state.", "Without spin–orbit coupling, the gap in r²SCAN+rVV10 of a compound of Pb, Bi or Po can be far wider than the real one, as it is in PbTe and Bi₂Te₃.", "With spin–orbit coupling a gap in r²SCAN+rVV10 is usually too narrow, so it needn't be nearer the real one than the gap without."], "values": {"r²SCAN_gap_without_the_coupling_eV": 0.29, "r²SCAN_gap_with_the_coupling_eV": 0.0}, "measured": ["Measured on Na3Bi (6-layer polytype, P63/mmc): band gap 0.07 eV (film, 4 layers, 4.5 K, scanning tunnelling spectroscopy).", "Measured on Na3Bi (P63/mmc): band gap 0.3 eV (film, 2 layers, 5 K, scanning tunnelling spectroscopy)."], "structure": {"cell": {"a": 9.35, "c": 9.584}, "sites": [["Na", "2a", 0, 0, 0.25], ["Na", "4d", "1/3", "2/3", 0.2169], ["Na", "12g", 0.0239, 0.3467, 0.4166], ["Bi", "6f", 0.6651, 0, 0.25]], "relaxed_in": "r²SCAN+rVV10", "starting_structure": "a calculated one from the Materials Cloud three-dimensional crystals database, as copied in the data set Massive Atomic Diversity"}, "ground_state": {"method": "r²SCAN+rVV10", "program": "dft", "energy_above_hull_meV_per_atom": 0, "magnetic_order": "none"}, "notes_on_the_results": {"notes": ["With the coupling any gap is under 0.05 eV in this functional, so there are no band edges to tell of."]}, "run_times": {"this_property": ["r²SCAN single point (24 atoms, 18 k-points): 17 s on 4 vCPUs (AMD EPYC).", "r²SCAN single point (24 atoms, 4×4×4 k-mesh): 10 s on 16 vCPUs (AMD EPYC).", "r²SCAN single point with band energies (24 atoms, 48 k-points, bands at 39 k-points): 16 s on 16 vCPUs (AMD EPYC).", "r²SCAN single point with band energies (24 atoms, 48 k-points, bands at 3 k-points): 31 s on 4 vCPUs (AMD EPYC).", "r²SCAN+SOC single point with band energies (24 atoms, 3×3×3 k-mesh, with a search for the band edges over many further k-points): 29 s on 16 vCPUs (AMD EPYC).", "Together these used 18 vCPU-minutes."]}}